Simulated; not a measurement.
{"formula": "V9Se8", "space_group": "P1", "property": "electric field gradients and quadrupole couplings", "method": {"name": "r²SCAN", "program": "dft", "known_error": "In our tests on 74 crystals, none a known magnet or with a U, 83 quadrupole couplings lay typically 10% from the measured ones, but small ones can be far off, and in four salts with nearly degenerate d orbitals Fe's Mössbauer splittings were mostly 1.6 to 3 times too large."}, "notes": ["The gradients are for atoms at rest. Vzz is the tensor's principal value of largest size. A coupling is the size of eQVzz/h, for the isotope's tabulated quadrupole moment Q (Stone, IAEA, INDC(NDS)-0833, 2021). A site's number counts its element's sites in the structure's order.", "The gradients are those of the magnetic state, whose order, uneven filling of the orbitals or slight distortion can give a site a gradient or an asymmetry that the structure's symmetry forbids. Where it makes a site's atoms differ, the largest is given. An NQR line leaves out the hyperfine field of that order, which would split it.", "The remaining notes are on the crystal's structure and ground state.", "r²SCAN can choose the wrong magnetic order, or give one to a crystal that really has none."], "caution": "Some of these results are doubtful; see the notes after them.", "structure": {"cell": {"a": 6.75, "b": 6.986, "c": 7.318, "alpha": 74.93, "beta": 74.44, "gamma": 88.69}, "sites": [["V", "1a", 0, 0, 0], ["V", "1a", 0.0105, 0.9862, 0.5021], ["V", "1a", 0.178, 0.3723, 0.862], ["V", "1a", 0.2243, 0.3824, 0.3466], ["V", "1a", 0.6702, 0.2269, 0.0262], ["V", "1a", 0.8502, 0.6155, 0.3878], ["V", "1a", 0.8457, 0.6028, 0.8821], ["V", "1a", 0.919, 0.2952, 0.6656], ["V", "1a", 0.9276, 0.3014, 0.2197], ["Se", "1a", 0.136, 0.6364, 0.5542], ["Se", "1a", 0.1389, 0.6446, 0.0562], ["Se", "1a", 0.2633, 0.1175, 0.6501], ["Se", "1a", 0.2693, 0.1106, 0.1577], ["Se", "1a", 0.5895, 0.4897, 0.7298], ["Se", "1a", 0.6051, 0.4985, 0.2244], ["Se", "1a", 0.7232, 0.9568, 0.829], ["Se", "1a", 0.7243, 0.9672, 0.3355]], "relaxed_in": "r²SCAN", "starting_structure": "a guess, made by putting other elements into another crystal's structure, and relaxing or resizing it with learned potentials"}, "values": {"sites": {"V1": {"Vzz_1e21_V_per_m2": -0.69, "asymmetry": 0.9, "Vzz_axis": "towards a neighbouring V", "isotope": "51V", "quadrupole_coupling_size_MHz": 0.867, "highest_NQR_line_MHz": 0.17}, "V2": {"Vzz_1e21_V_per_m2": 1.44, "asymmetry": 0.73, "Vzz_axis": "towards a neighbouring Se", "isotope": "51V", "quadrupole_coupling_size_MHz": 1.81, "highest_NQR_line_MHz": 0.367}, "V3": {"Vzz_1e21_V_per_m2": -0.66, "asymmetry": 0.64, "Vzz_axis": "at 74° to its shortest bond (to Se)", "isotope": "51V", "quadrupole_coupling_size_MHz": 0.833, "highest_NQR_line_MHz": 0.171}, "V4": {"Vzz_1e21_V_per_m2": -2.27, "asymmetry": 0.96, "Vzz_axis": "towards a neighbouring Se", "isotope": "51V", "quadrupole_coupling_size_MHz": 2.85, "highest_NQR_line_MHz": 0.551}, "V5": {"Vzz_1e21_V_per_m2": -0.64, "asymmetry": 0.94, "Vzz_axis": "towards a neighbouring Se", "isotope": "51V", "quadrupole_coupling_size_MHz": 0.809, "highest_NQR_line_MHz": 0.157}, "V6": {"Vzz_1e21_V_per_m2": 2.58, "asymmetry": 0.27, "Vzz_axis": "at 21° to its shortest bond (to Se)", "isotope": "51V", "quadrupole_coupling_size_MHz": 3.25, "highest_NQR_line_MHz": 0.691}, "V7": {"Vzz_1e21_V_per_m2": 1.76, "asymmetry": 0.74, "Vzz_axis": "at 69° to its shortest bond (to Se)", "isotope": "51V", "quadrupole_coupling_size_MHz": 2.21, "highest_NQR_line_MHz": 0.446}, "V8": {"Vzz_1e21_V_per_m2": -3.17, "asymmetry": 0.95, "Vzz_axis": "at 74° to its shortest bond (to Se)", "isotope": "51V", "quadrupole_coupling_size_MHz": 3.99, "highest_NQR_line_MHz": 0.772}, "V9": {"Vzz_1e21_V_per_m2": -3.79, "asymmetry": 0.23, "Vzz_axis": "at 74° to its shortest bond (to Se)", "isotope": "51V", "quadrupole_coupling_size_MHz": 4.76, "highest_NQR_line_MHz": 1.01}, "Se1": {"Vzz_1e21_V_per_m2": 6.92, "asymmetry": 0.38}, "Se2": {"Vzz_1e21_V_per_m2": 5.94, "asymmetry": 0.83}, "Se3": {"Vzz_1e21_V_per_m2": -5.32, "asymmetry": 0.51}, "Se4": {"Vzz_1e21_V_per_m2": -4.87, "asymmetry": 0.86}, "Se5": {"Vzz_1e21_V_per_m2": -6.72, "asymmetry": 0.53}, "Se6": {"Vzz_1e21_V_per_m2": -6.08, "asymmetry": 0.34}, "Se7": {"Vzz_1e21_V_per_m2": -7.3, "asymmetry": 0.68}, "Se8": {"Vzz_1e21_V_per_m2": -7.3, "asymmetry": 0.11}}}, "ground_state": {"method": "r²SCAN", "program": "dft", "energy_above_hull_meV_per_atom": 97, "magnetic_order": "antiferromagnetic"}, "notes_on_the_results": {"notes": ["By Löwdin's projections, V6's d orbitals hold 3.88 electrons, and dxy + dx²−y² − (dxz + dyz)/2 − dz² is +0.18, with z along the axis of Vzz; V8's d orbitals hold 3.95 electrons, and dxy + dx²−y² − (dxz + dyz)/2 − dz² is −0.11, with z along the axis of Vzz; V9's d orbitals hold 3.97 electrons, and dxy + dx²−y² − (dxz + dyz)/2 − dz² is −0.14, with z along the axis of Vzz. These counts move charge from anions to cations, so they compare only between sites with like neighbours, and to about 0.03 electron. A positive imbalance makes Vzz more positive, but uneven p orbitals, which aren't counted, often outweigh it.", "Where the asymmetry is near 1, Vzz's sign and axis say little.", "The remaining notes are on the crystal's structure and ground state.", "Without a U, the gap in r²SCAN of a compound with moments on an open d shell can be several times too narrow."]}, "run_times": {"this_property": ["r²SCAN single point with electric field gradients (34 atoms, 72 k-points, spin-polarised): 2.5 min on 16 vCPUs (AMD EPYC).", "r²SCAN single point (34 atoms, 72 k-points, spin-polarised): 3.7 min on 16 vCPUs (AMD EPYC).", "Together these used 1.7 vCPU-hours."]}}